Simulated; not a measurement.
{"formula": "Li4Pa3NpSe8", "space_group": "R-3m", "property": "electric field gradients and quadrupole couplings", "method": {"name": "r²SCAN", "program": "dft", "known_error": "These runs use the DFT code's usual PAW data, as the ground state did."}, "notes": ["The gradients are for atoms at rest. Vzz is the tensor's principal value of largest size. A coupling is the size of eQVzz/h, for the isotope's tabulated quadrupole moment Q (Stone, IAEA, INDC(NDS)-0833, 2021). A site's number counts its element's sites in the structure's order.", "Spin–orbit coupling is left out, which can move the gradients at and beside Pa and Np. In our tests it moved some heavy elements' by next to nothing, and Bi's in Bi₂Se₃ by over half.", "The gradients are those of the magnetic state, whose order, uneven filling of the orbitals or slight distortion can give a site a gradient or an asymmetry that the structure's symmetry forbids. Where it makes a site's atoms differ, the largest is given. An NQR line leaves out the hyperfine field of that order, which would split it.", "The remaining notes are on the crystal's structure and ground state.", "Few compounds of Pa have been made, so a missing competing phase is likelier than usual.", "A partly filled 5f shell has several states in r²SCAN, and a calculation can end in one that is up to 0.1 eV per atom above the lowest, with another gap and another ranking of the magnetic orders.", "The ground state's moments on protactinium and neptunium are the spins alone, without the orbital moments that spin–orbit coupling brings. The real moments on protactinium and neptunium, and their order, may be quite different, or they may vanish.", "r²SCAN puts the filled 5f levels of protactinium and neptunium too high and the empty ones too low, which can close a gap.", "r²SCAN can give a metal moments that are too large, or that the real one lacks, and can choose the wrong order."], "caution": "Some of these results are doubtful; see the notes after them.", "values": {"sites": {"Li1": {"Vzz_1e21_V_per_m2": 0.0}, "Li2": {"Vzz_1e21_V_per_m2": -0.01}, "Pa": {"Vzz_1e21_V_per_m2": null}, "Np": {"Vzz_1e21_V_per_m2": null}, "Se1": {"Vzz_1e21_V_per_m2": -1.37, "asymmetry": 0.0}, "Se2": {"Vzz_1e21_V_per_m2": 1.85, "asymmetry": 0.94}}}, "structure": {"cell": {"a": 8.107, "c": 19.998}, "sites": [["Li", "3a", 0, 0, 0], ["Li", "9e", 0.5, 0, 0], ["Pa", "9d", 0.5, 0, 0.5], ["Np", "3b", 0, 0, 0.5], ["Se", "6c", 0, 0, 0.255], ["Se", "18h", 0.1657, 0.8343, 0.0796]], "relaxed_in": "r²SCAN", "starting_structure": "a calculated one from the Alexandria database"}, "ground_state": {"method": "r²SCAN", "program": "dft", "energy_above_hull_meV_per_atom": 33, "magnetic_order": "antiferromagnetic", "kind_of_order_is_decided_in_this_method": false}, "notes_on_the_results": {"notes": ["In 10²¹ V/m², Vzz comes out as −12.9 (asymmetry 0.45) at Pa and +3.7 (asymmetry 0.00) at Np. That isn't given as a value, since the f shell may be partly filled, and this calculation can't be relied on for which of its orbitals are filled.", "At Li1, Vzz is under 0.005 in size, and is counted as zero.", "At Se1 and Se2, a coarser mesh of k-points may change the gradient by up to a quarter, or by 0.04 × 10²¹ V/m² where it is small.", "At Li2 the asymmetry comes out as 0.53, with Vzz at 14° to its shortest bond (to Se), and 7Li's coupling and highest NQR line as 0.014 and 0.007 MHz. Only Vzz is given as a value, and it shows only that the gradient is near zero, since in a metal so small a one may be mostly the k-mesh's noise.", "Where the asymmetry is near 1, Vzz's sign and axis say little.", "The remaining notes are on the crystal's structure and ground state.", "The magnetic order is undecided, since the lowest states are too close to rank with confidence."]}, "run_times": {"this_property": ["r²SCAN single point with electric field gradients, 3 runs (32 atoms, 196 k-points, spin-polarised): 88 s to 5.0 min each on 16 vCPUs (Intel Xeon), summing to 9.7 min.", "r²SCAN search for the lowest filling of the orbitals with electric field gradients (32 atoms, 196 k-points, spin-polarised): 47 min on 16 vCPUs (Intel Xeon).", "r²SCAN single point with electric field gradients on a coarser k-mesh as a check, 3 runs (32 atoms, 108 k-points, spin-polarised): 61 s to 1.9 min each on 16 vCPUs (Intel Xeon), summing to 4.6 min.", "r²SCAN search for the lowest filling of the orbitals with electric field gradients on a coarser k-mesh as a check (32 atoms, 108 k-points, spin-polarised): 16 min on 16 vCPUs (Intel Xeon).", "Together these used 20 vCPU-hours."]}}